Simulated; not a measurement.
{"formula": "MgCdSi2As4", "space_group": "I-4", "property": "point defect", "of": {"defect": "Sm on Cd's site"}, "method": {"name": "HSE06 supercell at one k-point, with the atoms held where r²SCAN left them after a search in PBEsol, and corrected for its size, with the 4f electrons of Sm held in the core, as many as Sm³⁺ has", "program": "VASP 6.6.1, with our DFT code for the band gap and the permittivities, and pydefect 0.10.1 for the correction", "known_error": "This sort of defect wasn't checked systematically, but donors' levels deeper than 0.1 eV were 0.3 eV from measured ones on average, and anion vacancies' 0.5 eV; any level at which the 4f shell of Sm gains or loses an electron is missing, and so is any charge that needs one."}, "notes": ["Charges from +1 to −3 were calculated, in a supercell of 48 atoms whose images lie 10.8 Å apart. There, at one mean-value k-point, away from Γ, VASP relaxed 23 defect structures with PBEsol, and then, with r²SCAN, the best at each charge that the defect held. A relaxation stops, often at its first step in the second functional, once it is predicted to gain under 4 meV more in the first or 8 meV in the second, and that gain is counted. One that runs out of steps may have up to 50 meV left. The size correction (after Kumagai and Oba) uses a static permittivity of 12.0 to 12.3 by axis.", "Only the nearest neighbours are listed, so longer bonds may be left out.", "The remaining notes are on the crystal's structure and ground state.", "The gap in r²SCAN is typically 20 to 30% too narrow, by our tests."], "caution": "Some of these results are doubtful; see the notes after them.", "structure": {"cell": {"a": 5.913, "c": 10.823}, "sites": [["Mg", "2a", 0, 0, 0], ["Cd", "2c", 0, 0.5, 0.25], ["Si", "2b", 0, 0, 0.5], ["Si", "2d", 0, 0.5, 0.75], ["As", "8g", 0.2114, 0.2535, 0.6229]], "relaxed_in": "r²SCAN", "starting_structure": "a calculated one from the Open Quantum Materials Database"}, "values": {"host_band_gap_eV": 1.88, "stable_charges": [1, 0], "transition_levels": [{"charges": "+1/0", "above_valence_band_eV": 1.72, "below_conduction_band_eV": 0.16}]}, "ground_state": {"method": "r²SCAN", "program": "our DFT code", "energy_above_hull_meV_per_atom": 0, "magnetic_order": "none"}, "notes_on_the_results": {"notes": ["VASP then ran HSE06 on four of the defect's structures and on the perfect cell, with the atoms held. Those are the states that were stable in r²SCAN or might become so, and the hybrid hasn't tested any other charge. The valence-band top is the perfect cell's highest level, moved by r²SCAN's step from its k-point to the true top, and the gap of 1.9 eV is HSE06's by our DFT code.", "As the Fermi level rises through the gap, the defect's charge goes from +1 to 0. (+1/0) lies 1.72 eV above the valence-band top and 0.16 eV below the conduction-band bottom. No negative state was found to be stable in the gap (though the crossing (0/−1) lies only 0.04 eV inside the conduction band).", "Counting from the valence-band top, the study from r²SCAN's energies, in the same gap, has (+1/0) at 1.65 eV; (0/−1) at 1.83 eV.", "At a charge of +1, it has 4 As at 2.83 Å, where Cd had 4 As at 2.66 Å. At a charge of 0, with one unpaired electron and 58% of the atoms' spin on one Sm, it has 4 As at 2.81 to 2.89 Å, where Cd had 4 As at 2.66 Å, and lies 0.7 Å off the site.", "At a charge of −3 at least one starting structure didn't settle, or rearranged the whole cell, and is left out. The 4f electrons of Sm are held in the core, so any band edge, level or trapping that they would bring is left out."]}, "run_times": {"this_property": ["Our DFT code, r²SCAN single point (8 atoms, 4×4×4 k-mesh): 8 s on 4 vCPUs (Intel Xeon 6975P-C).", "Our DFT code, HSE06 single point with band energies (8 atoms, 4×4×4 k-mesh, bands at 4 k-points): 51 s on 16 vCPUs (Intel Xeon).", "Our DFT code, r²SCAN single point with band energies (8 atoms, 5×5×5 k-mesh, bands at 4 k-points): 10 s on 4 vCPUs (Intel Xeon Platinum 8259CL).", "Our DFT code, r²SCAN DFPT Γ-point phonons, permittivity and Born charges with their ground state (8 atoms, 75 k-points, 7×7×7 k-mesh for the density and further k-points of its own for the field's response): 2.8 min on 4 vCPUs (Intel Xeon 6975P-C).", "pydefect, finite-size charge corrections, 27 runs: 1 to 3 s each on 4 vCPUs, summing to 57 s.", "Its runs, timed or not, include those on the perfect crystal, and the semilocal search for the defect's structures."]}}